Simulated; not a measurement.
{"formula": "AgVO3·H2O", "space_group": "Pnma", "property": "band gap under pressure", "method": {"name": "r²SCAN+rVV10, from cells of slightly less and more volume with the shape and atoms relaxed, at 0 K", "program": "dft", "known_error": "In our tests of r²SCAN on nine mostly stiff crystals without moments, the gap's dE/d ln V was on average 1.0 eV from the measured one and its dE/dP 7 meV per GPa, though a soft crystal's error per GPa can be many times that."}, "notes": ["Its molecules, chains or layers are only weakly bound to one another, so the modulus, and any slope per GPa, is rough.", "The remaining notes are on the crystal's structure and ground state.", "r²SCAN+rVV10 puts Cu's and Ag's filled d levels too high, so such a compound's gap is typically 0.8 to 1.5 eV too narrow, and can close."], "caution": "Some of these results are doubtful; see the notes after them.", "values": {"gap_slope_with_pressure_meV_per_GPa": null, "gap_slope_with_log_volume_eV": null, "least_direct_gap_slope_with_log_volume_eV": 0.31, "hydrostatic_bulk_modulus_GPa": 22.0}, "structure": {"cell": {"a": 6.565, "b": 3.69, "c": 15.382}, "sites": [["Ag", "4c", 0.0862, 0.25, 0.0941], ["V", "4c", 0.3804, 0.25, 0.9387], ["O", "4c", 0.0842, 0.25, 0.4685], ["O", "4c", 0.1243, 0.25, 0.9453], ["O", "4c", 0.1994, 0.25, 0.2281], ["O", "4c", 0.4513, 0.25, 0.8372], ["H", "8d", 0.1427, 0.0449, 0.2607]], "relaxed_in": "r²SCAN+rVV10", "starting_structure": "a calculated one from the Materials Project"}, "ground_state": {"method": "r²SCAN+rVV10", "program": "dft", "energy_above_hull_meV_per_atom": 57, "band_gap_eV": 2.09, "magnetic_order": "none"}, "notes_on_the_results": {"notes": ["With 2% less and more volume (steps of 0.02 in ln V), and the shape and atoms relaxed, the pressure changes by +0.46 and −0.42 GPa, which is a bulk modulus of 22.0 GPa. Each 1% of volume changes a by 0.74%, b by −0.05% and c by 0.32%.", "The r²SCAN+rVV10 gap changes by −24 meV when squeezed and by +15 meV when stretched. Those make no single slope, as the top of the valence bands moves to another k-point when stretched. The squeezed side alone gives a dE/d ln V of 1.21 eV and the stretched side 0.76, and neither counts as a result.", "The least direct gap changes by −4 meV when squeezed and by +8 meV when stretched, so its dE/d ln V is 0.31 eV and its dE/dP is −14.1 meV per GPa. The two sides differ, so that slope is rough.", "A slope of under 1 eV in the volume is within the method's error, so even its sign is unsure."]}, "run_times": {"this_property": ["r²SCAN+rVV10 relaxation in a fixed cell, 6 runs (32 atoms, 108 k-points): from 17 s (4 steps) to 69 s (6 steps) on 16 vCPUs, summing to 4.0 min.", "r²SCAN+rVV10 single point with band energies, 3 runs (32 atoms, 24 k-points): from 6 s (bands at 40 k-points) to 16 s (bands at 39 k-points) on 16 vCPUs, summing to 36 s.", "Together these used 74 vCPU-minutes."]}}